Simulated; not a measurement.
{"formula": "Zr4As3", "space_group": "I-43d", "property": "orbital make-up of the electronic states", "method": {"name": "r²SCAN, with Löwdin's projections of the states", "program": "our DFT code", "known_error": "In our tests on 61 crystals, our DFT code and VASP agreed within 0.05 eV on a centre and 1 point on a share nine times in ten, but another choice of orbitals often changes a share by 10 to 60% of itself, and typically moves a centre by 0.1 eV, or by 0.3 for an early metal's d and 0.7 for a metal's p."}, "notes": ["Our DFT code projects the states on free atoms' orbitals, made orthogonal by Löwdin's method, and our own script averages over energy, so counts and shares are approximate.", "A shell's centre is the mean energy of the middle 80% of its filled states, over all its element's atoms, and its marks are the means around their 10% and 90% points. Its count includes its share of the bonds, so a formally empty shell has one too.", "Energies are from the Fermi level, and states are counted down to −17 eV. A shell may have gaps between its marks, so its centre is a mean and needn't be a level. Weight in a distant band can pull a mark far out, and the centre too.", "Densities of states are of both spins, and are converged to about 5%, except beside narrow peaks and in dips. Those at the Fermi level are averaged over about 0.1 eV, so beside a steep edge they take in its tail.", "The rest of the states lies in shells that aren't named, such as most elements' outer s, or in no orbital, as between the atoms. Most metals' empty p shells aren't projected on, so their neighbours' counts and shares take in part of that weight."], "structure": {"cell": {"a": 8.162}, "sites": [["Zr", "16c", 0.0693, 0.0693, 0.0693], ["As", "12a", 0.375, 0, 0.25]], "relaxed_in": "r²SCAN", "starting_structure": "a calculated one, made by putting other elements into a structure from the Materials Project or the Crystallography Open Database and relaxing it with the learned potential PET-OMat"}, "values": {"filled_shells": {"Zr 4d": {"electrons_per_atom": 3.2, "centre_eV": -2.68, "lower_mark_eV": -7.2, "upper_mark_eV": -0.5}, "As 4s": {"electrons_per_atom": 1.5, "centre_eV": -12.06, "lower_mark_eV": -12.6, "upper_mark_eV": -10.9}, "As 4p": {"electrons_per_atom": 3.7, "centre_eV": -4.2, "lower_mark_eV": -5.8, "upper_mark_eV": -2.7}}, "states_at_the_fermi_level_per_eV_per_atom": 0.62, "mean_states_per_eV_per_atom_in_ranges_from_the_fermi_level": {"−1.5 to 0 eV": 0.6, "−0.3 to 0 eV": 0.47, "0 to 0.3 eV": 0.9, "0 to 1.5 eV": 0.67}, "shares_at_the_fermi_level_percent": {"Zr 4d": 84, "As 4p": 9, "As 4s": 1, "the rest": 7}, "states_at_the_fermi_level_per_eV_per_atom_of_its_element": {"Zr 4d": 0.9, "As 4s": 0.011, "As 4p": 0.13}}, "ground_state": {"method": "r²SCAN", "program": "our DFT code", "energy_above_hull_meV_per_atom": 62, "magnetic_order": "none"}, "notes_on_the_results": {"notes": ["Within 1.5 eV of the Fermi level the density of states, per eV and atom and averaged over about 0.1 eV, is highest (0.98) at +0.20 eV. It stays above half of that from −0.18 to +0.72 eV. Within 1.5 eV of the Fermi level it is lowest (0.18) at −0.40 eV."]}, "run_times": {"this_property": ["Our DFT code, r²SCAN single point with density of states (14 atoms, 6×6×6 k-mesh, 12×12×12 k-mesh for the density of states): 38 s on 16 vCPUs (Intel Xeon)."]}}